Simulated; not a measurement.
{"formula": "K2ZnO2", "space_group": "Ibam", "property": "electric field gradients and quadrupole couplings", "method": {"name": "r²SCAN", "program": "dft", "known_error": "In our tests on 74 crystals, 83 quadrupole couplings of various elements lay typically 10% from the measured ones, and within 25% four times in five, though small ones can be far off."}, "notes": ["The gradients are for atoms at rest. Vzz is the tensor's principal value of largest size. A coupling is the size of eQVzz/h, for the isotope's tabulated quadrupole moment Q (Stone, IAEA, INDC(NDS)-0833, 2021).", "The remaining notes are on the crystal's structure and ground state.", "The gap in r²SCAN is typically 20 to 30% too narrow, by our tests."], "values": {"sites": {"K": {"Vzz_1e21_V_per_m2": -3.32, "asymmetry": 0.72, "isotope": "39K", "quadrupole_coupling_size_MHz": 4.85, "highest_NQR_line_MHz": 2.63}, "Zn": {"Vzz_1e21_V_per_m2": -3.86, "asymmetry": 0.62, "Vzz_axis": "along c", "isotope": "67Zn", "quadrupole_coupling_size_MHz": 11.4, "highest_NQR_line_MHz": 3.21}, "O": {"Vzz_1e21_V_per_m2": -4.71, "asymmetry": 0.24, "isotope": "17O", "quadrupole_coupling_size_MHz": 2.92, "highest_NQR_line_MHz": 0.865}}}, "structure": {"cell": {"a": 5.952, "b": 10.438, "c": 5.373}, "sites": [["K", "8j", 0.1372, 0.3475, 0], ["Zn", "4a", 0, 0, 0.25], ["O", "8j", 0.1854, 0.0957, 0]], "relaxed_in": "r²SCAN", "starting_structure": "a calculated one from the Materials Project"}, "ground_state": {"method": "r²SCAN", "program": "dft", "energy_above_hull_meV_per_atom": 0, "magnetic_order": "none"}, "run_times": {"this_property": ["r²SCAN single point with electric field gradients (10 atoms, 240 k-points): 8 s on 4 vCPUs (AMD EPYC)."]}}